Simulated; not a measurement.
{"step": "Al(CH3CH(CH2)CH3)3Cl* + NiCl* → Al(CH3CH(CH2)CH3)2Cl* + Ni(CH3CH(CH2)CH3)Cl*", "abbreviations": {"CH3CH(CH2)CH3": "isobutyl, C4H9"}, "face": "NiAl(110)", "about": "Part of a network of reactions for the thermal atomic layer deposition of NiAl on itself. The slab was cut from the crystal at rev-vdW-DF2's lattice (a = 2.881 Å), and is 6.2 Å thick, with its lowest 50% of atoms held and Al and Ni outermost. In rev-vdW-DF2 it had the lowest surface energy of 8 endings of 5 low-index faces that aren't polar, each in its smallest cell, at chemical potentials midway between those of the film's equilibria with its two neighbouring solids. In rev-vdW-DF2's tests of this slab with Cl, CO and an adatom, a finer k-mesh than the energies' moved an energy of adsorption by up to 0.02 eV (1.2%), a wider cell (where the site was the same) by 0.01 eV (1.1%), and more held layers by 0.04 eV (2.9%), where the percentages are of those energies' mean size.", "method": "Plane-wave PAW DFT in our DFT code. rev-vdW-DF2 made the structures and vibrations, from starts that learned potentials proposed, and r²SCAN+rVV10, optB88-vdW and RPBE are single points on those structures. optB88-vdW is close kin to rev-vdW-DF2, so their agreement shows little, and RPBE has no dispersion, so it binds large fragments too weakly. A star marks what is adsorbed. Each fragment is alone in its cell on a clean face, where a film that grows is crowded and rough. Energies are electronic, with no zero-point energy unless they say so. The slab is Al56Ni56, with its lowest 56 atoms held, in a cell of 1.64 nm² by 27.5 Å, with a dipole correction. Its k-mesh is 2×2 shifted for structures and 3×3 for energies, which are extrapolated from a Gaussian smearing of 0.2 eV. Each energy had a search for lower electronic states. rev-vdW-DF2's also tested for a magnet, and the other methods have spin only where it found one. Wavenumbers are with the slab held still, so by the reduced mass the stretch of a bond to one of its atoms is too low, by up to about half where that atom is much the lighter. Reactants and products are each at their lowest found, and apart, from runs that aren't among those timed here. Atoms count as bonded within 1.22 times the sum of their covalent radii plus 0.1 Å, and hollows of different stacking aren't told apart.", "search": "The learned potential PET-MAD began 36 scans and 80 guesses with the bonds half made, and refined the lowest. Another learned potential climbed from 32 copies of the lowest tops. DFT tried 2 of the lowest paths, and a lower one may exist. Moves between sites and conformers are taken to be faster than the step. One calculator jumped between all these structures, which is the likely cause of any warning on its trajectory's energy.", "known_errors": ["Against 15 barriers of small molecules on Ru, Rh, Ir and NiAl, derived from measurements (three are those of functionals that match molecular beams, one of them RPBE), the mean absolute error was 0.41 eV (46% of the mean size) in rev-vdW-DF2, 0.50 (55%) in r²SCAN+rVV10, 0.35 (39%) in optB88-vdW and 0.16 (18%) in RPBE. On average rev-vdW-DF2 put the 7 from the gas 0.56 eV (77%) too low, the 5 splittings on the surface 0.29 eV (31%) too low and the 3 recombinations 0.28 eV (22%) too high. In rev-vdW-DF2, 29 differences between them of over 0.2 eV (0.87 on average) were 58% off, and 86% had the right sign. So rev-vdW-DF2 missed our pass mark (0.2 eV and 25%, with differences under 50% off and 85% right in sign). RPBE met it. Trends between faces are barely tested. No measured case had a halogen, a precursor or a large ligand, or was on Mo or a silicide.", "In all 26 whole reactions that were checked against tabulated enthalpies (of metal halides, carbonyls and RuO₄), all four methods put the way from the gaseous precursor to the film too far uphill, by a mean 1.6 to 1.9 eV a molecule (47% to 57% of the mean size). Their spread doesn't show this error, and how it's shared among the steps is unknown.", "A random 162 steps were searched again on PET-MAD alone, about three times as hard and from another seed. In rev-vdW-DF2 its top was over 0.1 eV lower (about 14% of a typical barrier) in 24, and that much higher in 11. Only 10 of the lower ones were converged saddles that lead to the products, and those were at most 0.5 eV lower.", "As a test of the program alone, VASP made r²SCAN+rVV10 single points on the same structures for 1099 steps of smaller fragments without spin. Its barriers differed from our DFT code's by a mean 0.004 eV (0.6% of their mean size), and by at most 0.03."], "outcome": "On the lowest proposed path DFT couldn't converge this step's saddle, so the barrier is only an estimate, which may be too high or too low. The top is no stationary point: DFT relaxed it with its reacting coordinates held where PET-MAD's path was highest, and with springs on any other bond within the adsorbate that was about to part. ", "reaction_energy_eV": {"rev-vdW-DF2": -1.03, "r²SCAN+rVV10": -1.21, "optB88-vdW": -0.87, "RPBE": -0.95, "range": "0.34 eV, 33% of their mean size (0.34 eV without RPBE)", "signs": "agree"}, "in_rev-vdW-DF2": {"apart": {"Al(CH3CH(CH2)CH3)3Cl*": "C to 1 Al; Cl to 1 Al", "NiCl*": "Ni to 2 Al and 2 Ni; Cl to 1 Al", "Al(CH3CH(CH2)CH3)2Cl*": "Al to 1 Al and 1 Ni; Cl to 1 Al", "Ni(CH3CH(CH2)CH3)Cl*": "Ni to 2 Al and 2 Ni; C to 1 Al; Cl to 1 Al"}, "at_the_top": {"bonds_to_the_slab_Å": {"Ni42–Ni(s)": [2.36, 2.41], "Ni42–Al(s)": [2.42, 2.58], "Cl43–Al(s)": [2.38]}, "own_bonds_Å": {"Al1–C2": 1.98, "C2–C5": 1.54, "C5–C7": 1.53, "C5–C11": 1.53, "Al1–C15": 1.97, "C15–C18": 1.54, "C18–C20": 1.53, "C18–C24": 1.53, "C28–C31": 1.54, "C31–C33": 1.53, "C31–C37": 1.53, "Al1–Cl41": 2.23, "C28–Ni42": 1.98, "Ni42–Cl43": 2.4}, "bader_charge_e": -1.26, "bader_charges_e": {"Al1": 2.22, "C2": -0.68, "C5": 0.1, "C7": 0.02, "C11": 0.02, "C15": -0.68, "C18": 0.08, "C20": 0.02, "C24": 0.01, "C28": -0.3, "C31": 0.08, "C33": 0.02, "C37": 0.02, "Cl41": -0.8, "Ni42": -0.21, "Cl43": -0.71}, "work_function_eV": {"clean": 4.87, "with_it": 4.6}, "d_band_centre_of_the_bonded_atoms_when_clean_eV": -1.54, "largest_move_of_a_slab_atom_Å": 0.26, "wavenumbers_cm-1": "18 28 31 38 43 44 48 58 62 70 73 82 90 94 98 108 118 128 131 137 154 163 178 182 193 206 238 239 240 265 274 280 299 327 340 360 371 377 380 398 411 488 551 561 627 641 671 689 772 790 794 797 893 894 899 928 929 937 941 942 950 957 991 1001 1017 1052 1083 1144 1151 1160 1160 1166 1169 1184 1187 1283 1286 1292 1302 1305 1321 1344 1345 1348 1361 1363 1365 1382 1388 1388 1421 1428 1430 1436 1436 1443 1445 1447 1452 1452 1457 1458 2810 2847 2855 2874 2879 2891 2909 2913 2917 2926 2927 2929 2934 2939 2946 2969 2974 2979 2980 2986 2989 2995 2996 2997 3001 3001 3014"}}, "notes": ["Whatever has over nine atoms other than H is in a wider cell than the rest. Each energy is taken against its own cell's clean slab."], "run_times": ["a search for a fragment's poses with the learned potential PET-MAD (153 atoms): 1,533 s on 16 vCPUs (Intel Xeon).", "a search for a step's saddles with the learned potential PET-MAD (155 atoms): 5,879 s on 16 vCPUs (AMD EPYC).", "rev-vdW-DF2 search for a saddle and its ends in our DFT code, with the learned potential PET-MAD choosing the steps (155 atoms): 12,898 s on 16 vCPUs (Intel Xeon).", "rev-vdW-DF2 relaxation of a slab in our DFT code (112 atoms): 39 s on 16 vCPUs (AMD EPYC).", "rev-vdW-DF2 single point on a slab in our DFT code, with a search for lower electronic states, 3 runs (112 to 155 atoms): 33 to 646 s each on 16 vCPUs (AMD EPYC).", "r²SCAN+rVV10 single point on a slab in our DFT code, with a search for lower electronic states, 2 runs (112 to 155 atoms): 213 to 301 s each on 16 vCPUs (AMD EPYC).", "optB88-vdW single point on a slab in our DFT code, with a search for lower electronic states, 2 runs (112 to 155 atoms): 73 to 154 s each on 16 vCPUs (AMD EPYC).", "RPBE single point on a slab in our DFT code, with a search for lower electronic states, 2 runs (112 to 155 atoms): 48 to 170 s each on 16 vCPUs (AMD EPYC, Intel Xeon).", "searches for saddles and their ends with a learned potential, and not DFT (155 atoms): 42 s on one shared H100.", "rev-vdW-DF2 force constants of an adsorbate by finite differences in our DFT code, 8 runs (155 atoms): 788 to 4,134 s each on 16 vCPUs (AMD EPYC, Intel Xeon)."]}